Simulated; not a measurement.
{"material": "amorphous Al₅₂B₂₅Si₂₃ oxide", "nominal_atomic_percent": {"Al": 19.89, "B": 9.56, "O": 61.76, "Si": 8.8}, "how_its_cells_were_made": "The learned potential PET-MAD-S 1.6 cooled 6 melts of about 102 atoms (starting temperature 3900 to 4300 K) at 110 to 120 K/ps, with its pressure corrected to DFT's, to 45% of their starting temperature, and then to 300 K in a few ps. VASP, in r²SCAN+rVV10 without spin, then relaxed each glass's atoms and volume at 0 K. Springs kept the hot anions from pairing. So fast a quench leaves more disorder than a real glass has, and the composition may really crystallise or unmix.", "cells": 6, "density": {"method": "The volume that VASP's r²SCAN+rVV10 gave after the learned potential's quench.", "known_error": "It was 4% from the measured density (root mean square) in 45 oxide glasses and dense films.", "g_per_cm3": 2.52}, "thermal_conductivity": {"method": "Calculated by the harmonic theory of Allen and Feldman, in r²SCAN+rVV10 without spin, by our plane-wave PAW DFT code. That relaxed each cell's atoms again at its volume, to 0.003 eV/Å, and found its force constants by perturbation theory, at 500 eV and Γ. They were interpolated to 4×4×4 wavevectors, with the long-ranged forces of the Born charges. A mode's diffusivity sums its couplings to the others by the heat flux, and we gave that sum's delta function a Gaussian's standard deviation of 1.6 meV, which is four spacings of the lower half of the modes. The modes have Bose–Einstein statistics, and the structure is frozen at every temperature. Anharmonicity, the long free paths of sound waves, any electrons' heat and a film's interfaces are left out.", "known_error": "It usually reads low, and it failed its check on films. For about 55 bulk oxide glasses at room temperature, it gave a median 0.8 of the measured value, and 0.65 to 1.1 for eight in ten. About a quarter of those were measured as diffusivities, which we multiplied by our own heat capacities. For 19 oxide and nitride films the median was 0.8 too, but that range was 0.5 to 1.6, and it predicted the changes between one laboratory's films no better than assuming none. In–Zn and In–Ga–Zn oxides read 0.45 to 0.75, and no oxide of Hf or Zr could be checked. Other temperatures are nearly unchecked, and the cold values can be much lower still, as Si₃N₄'s was at 100 K.", "numerical_tests": "In tests on three to fourteen oxide cells each, other k-points, a higher cutoff or HSE06 moved the value at 300 K by under 2%. Twice the atoms moved Al₂O₃'s by 2%, and SiO₂'s by −1 ± 8%. VASP's force constants, with our own sum, agreed within 3% in two cells.", "at_300_k_w_per_m_k": 0.939, "its_standard_error_over_the_cells": 0.02, "by_cell_at_300_k_w_per_m_k": {"1": 0.853, "2": 0.942, "3": 1.0, "4": 0.932, "5": 0.955, "6": 0.95}, "thermal_diffusivity_at_300_k_mm2_per_s": 0.468, "by_temperature_w_per_m_k": {"100 K": 0.422, "150 K": 0.614, "200 K": 0.757, "250 K": 0.861, "300 K": 0.939, "400 K": 1.04, "500 K": 1.1, "600 K": 1.14}}, "minimum_thermal_conductivity": {"method": "Cahill and Pohl's formula, for comparison, with the speeds of sound from Voigt's averages of VASP's r²SCAN+rVV10 elastic constants. For those a learned potential proposed how the ions follow a strain.", "known_error": "For about 75 oxides and nitrides, the value at 300 K was a median 1.0 times the measured one, and 0.7 to 1.6 for eight in ten. Such cells' Young's moduli average about a fifth under the measured ones, so the speeds are probably a tenth low.", "longitudinal_and_transverse_speeds_km_per_s": [6.58, 3.72], "at_300_k_w_per_m_k": 1.2, "at_high_temperature_w_per_m_k": 1.5}, "thermodynamics": {"method": "Our harmonic sums over the same r²SCAN+rVV10 modes of our DFT code, at constant volume.", "known_error": "They weren't checked against measurements. They leave out anharmonicity, expansion, the glass transition and the configurational entropy.", "heat_capacity_j_per_g_k": {"100 K": 0.264, "150 K": 0.428, "200 K": 0.572, "250 K": 0.693, "300 K": 0.794, "400 K": 0.944, "500 K": 1.05, "600 K": 1.11}, "vibrational_entropy_at_300_k_j_per_k_and_mole_of_atoms": 13.5, "zero_point_energy_mev_per_atom": 104.0}, "vibrations": {"method": "Our sums over the same harmonic r²SCAN+rVV10 modes and Allen–Feldman diffusivities of our DFT code, with the cells pooled. A participation ratio is 1 where all atoms share a mode's energy equally.", "known_error": "They weren't checked against measurements. In four cells of various glasses, VASP's wavenumbers agreed within about 5 cm⁻¹ (root mean square). So small a cell describes the lowest band poorly, and overstates a localised mode's participation ratio.", "columns": ["per cent of the modes", "their mean diffusivity in mm²/s", "per cent of the conductivity at 300 K", "their mean participation ratio at Γ", "per cent of the infrared intensity at Γ, by the Born charges of every cell"], "by_wavenumber_per_cm": {"0 to 100": [4.4, 0.886, 13.9, 0.38, 0.2], "100 to 200": [11.7, 0.625, 25.1, 0.45, 0.9], "200 to 300": [12.5, 0.546, 21.6, 0.45, 2.5], "300 to 400": [12.2, 0.45, 15.7, 0.44, 4.7], "400 to 500": [9.7, 0.382, 9.2, 0.43, 7.0], "500 to 600": [8.7, 0.312, 5.7, 0.37, 7.6], "600 to 700": [9.4, 0.26, 4.1, 0.3, 9.8], "700 to 800": [7.9, 0.236, 2.6, 0.29, 10.3], "800 to 900": [5.8, 0.191, 1.2, 0.19, 10.2], "900 to 1000": [3.6, 0.089, 0.3, 0.1, 5.2], "1000 to 1100": [5.0, 0.125, 0.4, 0.1, 10.5], "1100 to 1200": [3.3, 0.134, 0.2, 0.08, 8.5], "1200 to 1300": [2.0, 0.117, 0.1, 0.07, 5.7], "1300 to 1400": [1.3, 0.078, 0.0, 0.04, 4.5], "1400 to 1500": [1.6, 0.129, 0.0, 0.04, 8.1], "1500 to 1600": [0.9, 0.132, 0.0, 0.04, 3.7], "1600 to 1700": [0.1, 0.075, 0.0, 0.03, 0.6]}}, "dielectric_response": {"method": "Perturbation theory in r²SCAN+rVV10 by our DFT code, on a shifted 2×2×2 mesh, with the ions' part from the harmonic modes at Γ. One soft mode can dominate that part in a cell, so these are medians over every cell.", "known_error": "These weren't themselves checked against measurements. In 356 oxide cells both constants were a median 2% above those of a method in VASP, whose static constant erred by about 25% against measured oxides. That one was 1.6 to 1.8 times too high for five of nine films with much La or Zr, and only 0.4 to 0.6 of the four highest measured constants, those of Nb₂O₅, SrTa₂O₆, LaLuO₃ and a bismuth borate.", "electronic_dielectric_constant": 2.44, "static_dielectric_constant": 5.76, "mean_born_charges_e": {"Al": 2.72, "B": 2.18, "O": -1.67, "Si": 3.19}}, "run_times": ["r²SCAN+rVV10 relaxation, perturbation theory with a field and Allen–Feldman sums in our DFT code, 6 runs (102 atoms): 290 to 427 s each on 16 vCPUs (AMD EPYC)."]}